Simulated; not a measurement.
{"property": "core-level binding energies and their shifts (XPS)", "surface": "hydroxylated hexagonal La₂O₃(0001), with 10.0 OH per nm²", "species": "What this step leaves on the surface.", "step": "Co-reactant's ligand exchange, on hydroxylated hexagonal La₂O₃(0001), with 10.0 OH per nm²: first Ti(NMe₂)₄ binds at O–H and loses NMe₂ as HNMe₂; and in this step H₂O replaces the grafted group's NMe₂ with OH, releasing HNMe₂", "equation": "O–Ti(NMe₂)₃* + H₂O → O–Ti(NMe₂)₂(OH)* + HNMe₂", "notation": "A star marks what is bound to the surface. The atoms before a grafted atom count the surface's hydrogens that its ligands have taken, and it may be bonded to more. NMe₂ is dimethylamido.", "molecules": ["Ti(NMe₂)₄, tetrakis(dimethylamido)titanium (TDMAT)", "H₂O, water", "HNMe₂, dimethylamine"], "structure_from": "r²SCAN+rVV10 in our DFT code relaxed it, after a search with a learned potential. In that functional the step's energy is -0.73 eV, where a negative one is downhill. That doesn't show that the step occurs, and the product may have lower forms.", "series": ["Core levels after a step on several surfaces: first Ti(NMe₂)₄ binds at X–H and loses NMe₂ as HNMe₂; and in this step H₂O replaces the grafted group's NMe₂ with OH, releasing HNMe₂, changing the surface", "Core levels after a step on hydroxylated hexagonal La₂O₃(0001), with 10.0 OH per nm²: first M(NMe₂)₄ binds at O–H and loses NMe₂ as HNMe₂; and in this step H₂O replaces the grafted group's NMe₂ with OH, releasing HNMe₂, changing the central atom M", "Core levels after a step on hydroxylated hexagonal La₂O₃(0001), with 10.0 OH per nm²: first TiL₄ binds at O–H and loses L as HL; and in this step H₂O replaces the grafted group's L with OH, releasing HL, changing the ligand L"], "slab": "The slab was cut from the bulk crystal, with 2 layers of five planes, of which the lowest is held. Water was split on it, at places that were sought with the learned potential PET-MAD and ranked in r²SCAN+rVV10. Its top layer is an oxyhydroxide, with one OH in twelve buried. Its back is bare and relaxed. Here its cell has 61 O, 36 La, 24 H, Ti, 4 C and 2 N in all, on 1.20 nm², which makes 0.83 of the added species per nm². The ending has many forms. This is the lowest that a search found in this cell, and an adsorbate may bring about a lower one. The clean face is metastable, as a rearranged form of a slab of 108 atoms lies about 0.2 eV lower in r²SCAN+rVV10.", "definition": "A binding energy is the energy that takes one electron out of that atom's core shell, with the other electrons relaxed and the nuclei held, as in the main line of an X-ray photoelectron spectrum (XPS). It counts from the clean face's vacuum level, with the substrate's own lines held where they are on the clean face, as spectra are aligned in practice. A measured spectrum counts from the sample's Fermi level, and so lies several eV lower, so it's the distances between the lines here, the substrate's included, that compare with one. A shift is this line less the other, so that a positive one is a higher binding energy. Its initial-state part is the change in the depth of the shell's Kohn–Sham level without a hole, and its final-state part is the rest, which is negative where the hole is better screened. Satellites, multiplets and vibrations are left out.", "method": "Plane-wave PAW DFT in VASP 6.6.1, in r²SCAN, HSE06 and PBEsol, all on that one structure, with a cutoff of 450 eV, real-space projectors, Gaussian smearing of 0.05 eV, the Γ point, and the Coulomb kernel cut off across the vacuum. The PAW files are O, La, H, Ti_sv, C and N_GW. Each energy is the difference of two self-consistent total energies, with and without the hole (ΔSCF). The hole is spherical and has no spin, and the rest of the core is frozen. The runs have no spin. The electron leaves the slab. Our own classical correction turns the thin slab, with a hole in every cell, into a thick solid with one hole. It treats the hole as a charge in a layered dielectric (after Komsa and Pasquarello, Phys. Rev. Lett. 110, 095505, 2013), whose permittivity is the slab's own answer to a field in r²SCAN. With a hole the bands' fillings are held, with few or no empty bands, so VASP's warnings of too few bands and of their order are expected. The energy is minimised until a step gains under 3 meV, or for at most 16 steps (twice, if those still gain over 30), in PBEsol from the ground state's orbitals, and then in each other functional from the last one's. That aims at the state which grows out of the ground state, though where the hole pulls an empty level down, electrons can drift into it. Charges are Bader's, from critic2, and count the hole's own. They're only a rough guide to a shift, since a hole makes its atom's basin swell, and the border between two atoms of one element moves easily. So a species' gain of Bader electrons overstates what the hole draws from the slab, most of all where its atom is bonded to the surface. A bond here is a distance within about 0.4 Å of the sum of two covalent radii.", "scale": "The calculation gives only differences, so each functional is made to match one measured line of each element, which no shift depends on: Ti 2p3/2 at 453.8 eV from the Fermi level in titanium (as given by the X-Ray Data Booklet), with HSE06 made to match r²SCAN on TiCl4 gas instead; O 1s at 539.9 eV in H2O gas (as given by Ozaki et al., 2016); N 1s at 405.52 eV in NH3 gas (as given by Jana and Herbert, 2023); C 1s at 290.84 eV in CH4 gas (as given by Wang and Chong, 2025). ", "known_errors": "Our lab check was on OH, water and small molecules on oxides, half of them on TiO₂. r²SCAN missed 14 measured shifts between two lines of one element in one sample by 0.30 eV on average, or 11% of their mean size (HSE06 by 0.31 eV and PBEsol by 0.29 eV), and by 1.1 at most, and had the right sign in 14 of the 14 of 0.2 eV or more. It missed 4 distances between lines of unlike elements by 0.34 eV on average, or 0.16% (HSE06 by 0.26 eV and PBEsol by 0.53 eV), and by 0.5 at most. That met our own marks. It had no case like this one, with such a species on this sort of substrate, so these values' errors may be larger. A transition metal's own line in a compound is less sure: r²SCAN missed 6 measured shifts of Ti, Cr, Fe and Co between gases by 0.45 eV on average, or 18% (HSE06 by 0.30 eV). The scale of Ti is set in a metallic crystal, and carries over to other materials less well. On such scales r²SCAN's binding energies of gases were off from measurements by -0.1 to +0.1 eV for Sn, -1.2 to -0.3 eV for Ti, -1.1 to -0.3 eV for Cr, +0.3 to +0.4 eV for Fe and +0.2 to +0.9 eV for Co (at most 0.3%), and no other element was tested. A distance between such a line and another element's has that error too, and shifts between like compounds should be surer. On the molecules by which we chose the PAW files, r²SCAN's shifts differed on average from those of all-electron PySCF, whose whole core relaxes, by 0.09 eV for Ti (3%; 3 molecules; 0.10 eV in the final-state part alone), 0.03 eV for O (2%; 8 molecules; 0.05 eV in the final-state part alone), 0.04 eV for N (1%; 8 molecules; 0.02 eV in the final-state part alone) and 0.05 eV for C (1%; 10 molecules; 0.03 eV in the final-state part alone). In tests on a few insulators and semiconductors, a line moved by 0.03 eV on average and 0.16 at most with the holes twice as far apart, at the same coverage (21 holes, in PBEsol); by 0.03 eV on average and 0.10 at most with a thicker slab (9 holes, in PBEsol); by 0.01 eV on average and 0.08 at most with a finer k-mesh (15 holes, in PBEsol); by 0.03 eV on average and 0.13 at most with a cutoff of 600 eV and exact projectors (9 holes, in r²SCAN). Between our thin slabs of one compound, the distance of the substrate's own lines from each other varies by up to about 0.4 eV (0.7 in SrTiO₃). No shift of a surface species from a free molecule was checked against measurements, and such a one also has the error of the face's vacuum level. The lines are for this coverage, and include the field of the species in the other cells. In three PBEsol tests outside metals, a quarter of the coverage moved a line by 0.14 to 0.37 eV, or 14 to 27% of the species' change to the vacuum level. A line also depends on its structure: bonds 0.02 Å shorter moved one molecule's Hf 4f by 0.22 eV.", "not_calculated": "La's line, which charge transfer splits in two.", "substrate": {"about": "Its own lines are of a hole on one atom near the clean slab's middle, which is only 6 Å under its outermost atoms, moved by their initial-state shifts to the mean of that element's atoms there.", "doubt": "The energy of the hole in O was slow to settle, so such a line, and the shifts from it, are less sure.", "binding_energy_eV": {"O 1s": {"r²SCAN": 532.08, "HSE06": 532.0, "PBEsol": 532.34}}, "standard_deviation_of_those_atoms'_levels_in_r²SCAN_eV": {"O": 0.11}, "electronic_permittivity_in_the_slab's_middle_in_r²SCAN": 4.2, "change_of_the_vacuum_level_from_the_clean_face's_in_r²SCAN_eV": 0.46}, "lines": [{"line": "Ti 2p3/2", "atom": "Ti1", "which_is": "Ti in C4H13N2OTi, bonded to O and 2 N, and to 2 O of the surface", "atoms_like_it_with_itself": 1, "bond_lengths_ang": {"O": [1.96], "N": [1.97, 1.98], "surface O": [1.77, 2.11]}, "height_over_the_clean_face's_outermost_heavy_atom_ang": 1.3, "doubt": "Its energy was slow to settle, as La₂O₃'s is without a hole too, and so is a little less sure.", "binding_energy_eV": {"r²SCAN": 459.9, "HSE06": 459.95, "PBEsol": 459.57}, "shifts": [{"from": "free Ti(NMe2)4's Ti bonded to 4 N", "eV": {"r²SCAN": -0.67, "HSE06": -0.61, "PBEsol": -0.73}, "initial-state_part_in_r²SCAN_eV": -0.04, "final-state_part_in_r²SCAN_eV": -0.63}], "in_r²SCAN": {"bader_charge_without_and_with_the_hole_e": [2.16, 1.92], "species'_gain_of_bader_electrons_with_the_hole": 0.46, "correction_for_the_hole's_images_already_included_eV": 3.39}}, {"line": "O 1s", "atom": "O2", "which_is": "O in C4H13N2OTi, bonded to H and Ti", "atoms_like_it_with_itself": 1, "bond_lengths_ang": {"H": [0.96], "Ti": [1.96]}, "hydrogen_bonds": ["accepted from O, 1.87 Å from the H"], "height_over_the_clean_face's_outermost_heavy_atom_ang": 1.5, "doubt": "Its energy was slow to settle, as La₂O₃'s is without a hole too, and so is a little less sure.", "binding_energy_eV": {"r²SCAN": 534.91, "HSE06": 534.89, "PBEsol": 534.91}, "shifts": [{"from": "the substrate's own line", "eV": {"r²SCAN": 2.83, "HSE06": 2.89, "PBEsol": 2.57}, "initial-state_part_in_r²SCAN_eV": 1.41, "final-state_part_in_r²SCAN_eV": 1.42}, {"from": "free H2O's O bonded to 2 H", "eV": {"r²SCAN": -4.99, "HSE06": -5.01, "PBEsol": -4.99}, "initial-state_part_in_r²SCAN_eV": -1.71, "final-state_part_in_r²SCAN_eV": -3.28}], "in_r²SCAN": {"bader_charge_without_and_with_the_hole_e": [-1.27, -0.79], "species'_gain_of_bader_electrons_with_the_hole": 0.18, "correction_for_the_hole's_images_already_included_eV": 3.36}}, {"line": "N 1s", "atom": "N3", "which_is": "N in C4H13N2OTi, bonded to 2 C and Ti", "atoms_like_it_with_itself": 2, "bond_lengths_ang": {"C": [1.44, 1.44], "Ti": [1.97]}, "height_over_the_clean_face's_outermost_heavy_atom_ang": 2.6, "doubt": "Its energy was slow to settle, as La₂O₃'s is without a hole too, and so is a little less sure.", "binding_energy_eV": {"r²SCAN": 401.27, "HSE06": 401.31, "PBEsol": 401.41}, "shifts": [{"from": "free Ti(NMe2)4's N bonded to 2 C and Ti", "eV": {"r²SCAN": -1.56, "HSE06": -1.58, "PBEsol": -1.58}, "initial-state_part_in_r²SCAN_eV": -0.8, "final-state_part_in_r²SCAN_eV": -0.76}], "in_r²SCAN": {"bader_charge_without_and_with_the_hole_e": [-1.23, -1.18], "species'_gain_of_bader_electrons_with_the_hole": 0.21, "correction_for_the_hole's_images_already_included_eV": 3.49}}, {"line": "C 1s", "atom": "C4", "which_is": "C in C4H13N2OTi, bonded to 3 H and N", "atoms_like_it_with_itself": 4, "bond_lengths_ang": {"H": [1.09, 1.1, 1.11], "N": [1.44]}, "height_over_the_clean_face's_outermost_heavy_atom_ang": 4.0, "doubt": "Its energy was slow to settle, as La₂O₃'s is without a hole too, and so is a little less sure.", "binding_energy_eV": {"r²SCAN": 289.44, "HSE06": 289.46, "PBEsol": 289.38}, "shifts": [{"from": "free Ti(NMe2)4's C bonded to 3 H and N (the mean of 8 such atoms, at 290.83 eV in r²SCAN, which lie from 290.77 to 290.88)", "eV": {"r²SCAN": -1.39, "HSE06": -1.4, "PBEsol": -1.42}, "initial-state_part_in_r²SCAN_eV": -0.63, "final-state_part_in_r²SCAN_eV": -0.76}], "in_r²SCAN": {"bader_charge_without_and_with_the_hole_e": [0.39, -0.73], "species'_gain_of_bader_electrons_with_the_hole": 0.17, "range_of_the_like_atoms'_initial-state_shifts_from_this_one_eV": [-0.08, 0.22], "correction_for_the_hole's_images_already_included_eV": 3.68}}, {"line": "O 1s", "atom": "O5", "which_is": "surface O bonded to H and 2 La, and to Ti of the species", "atoms_like_it_with_itself": 1, "bond_lengths_ang": {"H": [0.96], "La": [2.55, 2.64], "species Ti": [2.11]}, "height_over_the_clean_face's_outermost_heavy_atom_ang": 0.1, "doubt": "Its energy was slow to settle, as La₂O₃'s is without a hole too, and so is a little less sure.", "binding_energy_eV": {"r²SCAN": 534.69, "HSE06": 534.68, "PBEsol": 534.66}, "shifts": [{"from": "the substrate's own line", "eV": {"r²SCAN": 2.61, "HSE06": 2.68, "PBEsol": 2.32}, "initial-state_part_in_r²SCAN_eV": 1.37, "final-state_part_in_r²SCAN_eV": 1.24}], "in_r²SCAN": {"bader_charge_without_and_with_the_hole_e": [-1.31, -0.84], "correction_for_the_hole's_images_already_included_eV": 3.2}}, {"line": "O 1s", "atom": "O6", "which_is": "surface O bonded to 2 La, and to Ti of the species", "atoms_like_it_with_itself": 1, "bond_lengths_ang": {"La": [2.51, 2.6], "species Ti": [1.77]}, "height_over_the_clean_face's_outermost_heavy_atom_ang": -0.1, "doubt": "Its energy was slow to settle, as La₂O₃'s is without a hole too, and so is a little less sure.", "binding_energy_eV": {"r²SCAN": 533.11, "HSE06": 533.06, "PBEsol": 533.23}, "shifts": [{"from": "the substrate's own line", "eV": {"r²SCAN": 1.03, "HSE06": 1.06, "PBEsol": 0.9}, "initial-state_part_in_r²SCAN_eV": 0.83, "final-state_part_in_r²SCAN_eV": 0.2}], "in_r²SCAN": {"bader_charge_without_and_with_the_hole_e": [-1.2, -0.76], "correction_for_the_hole's_images_already_included_eV": 3.25}}], "agreement_of_the_functionals": {"shifts_whose_sign_they_agree_on": 7, "shifts_whose_sign_they_disagree_on": 0, "their_mean_span": "0.15 eV, or 7% of the shifts' mean size"}, "clean_face's_top_atoms'_binding_energies_in_r²SCAN_eV": ["O bonded to H and 2 La, 0.0 Å deep: 534.17", "O bonded to H and 3 La, 0.3 Å deep: 534.66", "O bonded to 4 La, 2.4 Å deep: 532.16", "O bonded to 6 La, 3.3 Å deep: 531.82", "O bonded to 5 La, 3.2 Å deep: 531.90"], "structure": {"about": "In Å, with z along the outward normal. The atoms with lines are numbered, and the rest of the species and the slab's nearest atoms follow.", "cell_ang": [[11.786, 0.0, 0.0], [-5.893, 10.207, 0.0], [0.0, 0.0, 27.0]], "atoms": ["Ti1 0.00 0.00 0.00", "O2 -0.91 1.73 0.17", "N3 1.39 0.54 1.29", "C4 1.05 0.63 2.69", "O5 -1.67 -0.25 -1.26", "O6 1.01 -0.06 -1.45", "C 0.58 -2.58 1.48", "N -0.43 -1.71 0.90", "C -1.76 -2.14 1.26", "H 0.49 -3.61 1.10", "H 1.57 -2.20 1.24", "H 0.49 -2.62 2.58", "H -2.51 -1.49 0.82", "H -1.91 -2.14 2.35", "H -1.97 -3.17 0.91", "C 2.52 1.36 0.97", "H 2.80 1.23 -0.07", "H 3.40 1.10 1.59", "H 2.33 2.44 1.14", "H 0.21 -0.02 2.93", "H 1.90 0.34 3.33", "H 0.78 1.66 2.99", "H -0.54 2.28 0.87", "H -2.40 0.30 -0.97", "H -1.92 2.41 -1.25", "H -0.46 -2.61 -0.79", "H 3.50 -0.67 -1.20", "H 3.21 3.80 -0.60", "H 0.85 2.61 -1.27", "La 1.59 -1.96 -2.98", "La -2.49 -1.96 -2.97", "La -0.51 1.07 -3.24", "H -4.24 -3.39 -0.63", "O -2.23 2.50 -2.17", "H 3.34 -3.30 -0.67", "O 3.80 -0.51 -2.10", "O -0.47 -3.05 -1.67", "H -4.56 -1.01 -1.17", "O 1.01 2.76 -2.22", "O -4.56 -0.54 -2.01", "La 3.24 1.70 -3.03", "O -0.45 -1.26 -3.90", "O 3.47 3.90 -1.52", "O 1.74 0.53 -4.49", "O -4.34 -3.28 -1.58", "O -2.73 0.43 -4.47", "O 3.37 -3.34 -1.63"]}, "run_times": ["the ground state of a slab in VASP, in PBEsol and then r²SCAN and then HSE06, with its answer to a field (128 atoms): 5,927 s on 16 vCPUs (AMD EPYC).", "a core hole of a slab in VASP, in PBEsol and then r²SCAN and then HSE06, 6 runs (128 atoms): 1,773 to 3,134 s each on 16 vCPUs (AMD EPYC, Intel Xeon)."]}